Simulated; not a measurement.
{"formula": "KVCl5", "space_group": "Imm2", "property": "relaxed structure and formation energy", "method": {"name": "r²SCAN+U+rVV10 (U = 1 eV on V)", "program": "dft", "known_error": "On oxides and halides with a U in our tests, it missed measured formation enthalpies by 0.03 eV per atom and volumes by 2% on average. Its competing phases and elements may have used any of our builds. Put on one zero, their energies agreed within 0.13 meV per atom in nine of ten, but about one magnetic run in fifty ended in another state."}, "notes": ["The hull is built from a list of measured and predicted phases of these elements, in the same method. Most of those were relaxed by a learned potential and then loosely by DFT, which in a few left the potential's cell as it was.", "The energies of the metals with a U, and of O₂, F₂ and Cl₂, each have a shift that is fitted to measured formation enthalpies.", "A label such as Cl1 counts that element's sites, in the structure's order.", "The formation energy is relative to bcc K, V's fitted energy and Cl₂'s fitted energy.", "Our list of phases has no other structure of this formula, so none was compared.", "In our tests on five chlorides and bromides, the gap in r²SCAN with a U was up to 1.5 eV too narrow.", "r²SCAN+U+rVV10 can choose the wrong magnetic order, or give one to a crystal that really has none.", "A U can give moments to a compound with one d electron that really has none, as it does the metal SrVO₃, and VO₂, whose ions really pair."], "caution": "Some of these results are doubtful; see the notes after them.", "structure": {"cell": {"a": 7.829, "b": 10.049, "c": 5.694}, "sites": [["K", "2a", 0, 0, 0], ["V", "2b", 0, 0.5, 0.0041], ["Cl", "2b", 0, 0.5, 0.6214], ["Cl", "4c", 0.2056, 0, 0.5098], ["Cl", "4d", 0, 0.2977, 0.1547]], "relaxed_in": "r²SCAN+U+rVV10 (U = 1 eV on V)", "before_relaxation": {"source": "a calculated one from the Alexandria database", "space_group": "Imm2", "cell": {"a": 8.049, "b": 9.566, "c": 6.197}, "sites": [["K", "2a", 0, 0, 0], ["V", "2b", 0, 0.5, 0.0551], ["Cl", "2b", 0, 0.5, 0.7026], ["Cl", "4c", 0.2128, 0, 0.5566], ["Cl", "4d", 0, 0.2968, 0.2263]]}}, "values": {"formation_energy_eV_per_atom": -1.468, "energy_above_hull_meV_per_atom": 96, "band_gap_eV": 1.29, "gap_is_direct": false, "least_direct_gap_eV": 1.36, "density_g_per_cm3": 1.98, "volume_Å3_per_atom": 32.0, "magnetic_order": "ferromagnetic", "kind_of_order_is_decided_in_this_method": false, "net_moment_μB_per_formula_unit": 1.0, "dimensions_of_bonding": 3, "is_polar": true, "nearest_neighbours_Å": {"V–Cl": 2.18, "K–Cl": 3.12}, "neighbours": {"K": "6 Cl (2 at 3.12, 2 at 3.22 and 2 at 3.32 Å) [2 more Cl at 3.98 Å]", "V": "5 Cl (1 at 2.18, 2 at 2.21 and 2 at 2.30 Å) [VCl₅ trigonal bipyramid]", "Cl1": "1 V at 2.18 Å", "Cl2": "1 V at 2.30 Å and 2 K at 3.22 and 3.32 Å", "Cl3": "1 V at 2.21 Å and 1 K at 3.12 Å"}, "lowest_mixture_of_other_formulas": [{"formula": "K2VCl6", "space_group": "I4/mmm", "share_of_atoms": 0.643, "formation_energy_eV_per_atom": -1.753, "structure_is_from": "the Materials Project"}, {"formula": "VCl4", "space_group": "P2/m", "share_of_atoms": 0.357, "formation_energy_eV_per_atom": -1.225, "structure_is_by_analogy": true}], "energy_above_that_mixture_meV_per_atom": 96}, "notes_on_the_results": {"notes": ["DFT reaches this structure both by itself and after a learned potential has taken the relaxation's first steps. No distortion of lower symmetry was looked for, except any that an order of spins or orbitals brings, so the crystal may be unstable against one.", "Another state ties with parallel spins, which are shown by convention.", "The lowest orders that were compared lie within 1 meV per magnetic atom of each other, so in this method the crystal would order only below about 10 K, if at all, unless other pairs of spins couple more strongly.", "The crystal's relaxation moved far from the starting structure.", "The magnetic order is undecided, since the lowest states are too close to rank with confidence.", "The gap depends on the order: in r²SCAN+U+rVV10 and on the same k-points, another state, with opposed spins and no net moment, has a gap that is 0.06 eV wider.", "Occupations of the d shells' natural orbitals, out of 1 for each spin, with U = 1 eV on V: V, majority 0.99, 0.41, 0.31 × 2, 0.22 and minority 0.35, 0.28, 0.24, 0.16, 0.11.", "The electrons with a U may settle in several states, and this is the lowest that a search found in this cell.", "The band gap is indirect, from the zone-boundary point k = (0, 1, 0) to a point near k = (0.29, 0, 0). Both edges of the gap belong to the majority spin. The least direct gap within one spin lies at Γ. Here k is in the reciprocal axes of the conventional cell."]}, "run_times": {"relaxation_and_ground_state": ["The learned potential PET-OMat, first guess at the structure, which DFT may not use (7 atoms): 7 s on 4 vCPUs (Intel Xeon).", "r²SCAN+U+rVV10 single point, 16 runs: from 8 s (7 atoms, 32 k-points, light settings) to 46 s (7 atoms, 192 k-points, spin-polarised) on 4 vCPUs (Intel Xeon), summing to 5.7 min.", "r²SCAN+U+rVV10 single point, 4 runs (14 atoms, spin-polarised): from 10 s (96 k-points) to 16 s (48 k-points, light settings) on 16 vCPUs, summing to 56 s.", "r²SCAN+U+rVV10 search for the lowest filling of the orbitals, 3 runs (7 atoms, 16 k-points, spin-polarised, light settings): 20 s to 1.9 min each on 4 vCPUs (Intel Xeon), summing to 3.2 min.", "r²SCAN+U+rVV10 relaxation (7 atoms, 45 k-points, spin-polarised, 7 steps): 15 s on 16 vCPUs (Intel Xeon).", "r²SCAN+U+rVV10 relaxation, 2 runs (7 atoms, 32 k-points, spin-polarised): 15 s (2 steps) and 35 s (6 steps) on 4 vCPUs (Intel Xeon).", "r²SCAN+U+rVV10 single point with band energies, 2 runs (7 atoms, 192 k-points, spin-polarised): 16 s (bands at 54 k-points) and 18 s (bands at 23 k-points) on 16 vCPUs (Intel Xeon).", "Together these used 67 vCPU-minutes."]}}